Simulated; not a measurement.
{"formula": "CoNiZnSn", "space_group": "F-43m", "property": "magnetic ground state among collinear orders", "method": {"name": "r²SCAN", "program": "dft", "known_error": "On metals of V to Ni other than oxides and halides in our tests, it told rightly whether a magnet has a net moment or is an antiferromagnet in 82 of 96, made strong magnets' net moments 14% too large on average, and gave moments to 13 of 22 that have no magnetic order. Its competing phases and elements may have used any of our builds. Put on one zero, their energies agreed within 0.13 meV per atom in nine of ten, but about one magnetic run in fifty ended in another state."}, "notes": ["The moments are spins alone, and a site's is that within a sphere whose radius is about 0.4 of its atom's shortest bond.", "The values with spin–orbit coupling rest on a further run, with no atom moved and the spins started along c. All the others leave it out.", "The polarisation is averaged over about 0.1 eV.", "Moments that are too large can reverse the polarisation's sign, as they do in iron.", "r²SCAN puts the magnetic metals Cr, Fe and Co too low in energy beside many of their compounds, so one that has been made can seem unstable, most of all where that element is among its competing phases.", "In our tests r²SCAN made most magnetic metals' net moments too large, a few by over half. A weak moment can be several times too large, and even a large one may not be real."], "caution": "Some of these results are doubtful; see the notes after them.", "values": {"magnetic_order": "ferromagnetic", "kind_of_order_is_decided_in_this_method": true, "net_moment_μB_per_formula_unit": 1.46, "magnetisation_T": 0.31, "site_moments_μB": {"Co": 1.33, "Ni": 0.28}, "spin_polarisation_at_fermi_level_percent": 11, "with_spin_orbit": {"sizes_of_spin_moments_μB": {"Co": 1.33, "Ni": 0.28}, "net_spin_moment_μB_per_formula_unit": 1.46}, "without_it_on_the_same_k_points": {"sizes_of_spin_moments_μB": {"Co": 1.33, "Ni": 0.28}, "net_spin_moment_μB_per_formula_unit": 1.46}, "list_of_orders": [{"order": "parallel spins", "energy_meV_per_magnetic_atom": 0}, {"order": "spins opposed in 2/3 of the Co–Co pairs at 4.25 Å and none at 6.01 Å", "energy_meV_per_magnetic_atom": 24}, {"order": "spins opposed in 1/3 of the Co–Co pairs at 4.25 Å and 1/3 at 6.01 Å", "energy_meV_per_magnetic_atom": 34}, {"order": "spins opposed in 2/3 of the Co–Co pairs at 4.25 Å and 1/3 at 6.01 Å", "energy_meV_per_magnetic_atom": 44}]}, "structure": {"cell": {"a": 6.006}, "sites": [["Co", "4a", 0, 0, 0], ["Ni", "4b", 0.5, 0.5, 0.5], ["Zn", "4c", 0.25, 0.25, 0.25], ["Sn", "4d", 0.75, 0.75, 0.75]], "relaxed_in": "r²SCAN", "starting_structure": "a calculated one from the Alexandria database"}, "ground_state": {"method": "r²SCAN", "program": "dft", "energy_above_hull_meV_per_atom": 98}, "notes_on_the_results": {"notes": ["By their coarse meshes of k-points, the list's energies can be several meV off.", "This is the lowest state found from six collinear starts. The list's distances and energies, per Co, are from rougher runs with fewer k-points, on the structure relaxed from parallel spins. With the two compared states relaxed and with the full k-points, the best other state lies 19.3 meV per Co higher. The list leaves out further states, from +90 up."]}}